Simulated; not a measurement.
{"material": "an amorphous solid of 66.7% SiO₂, 33.3% PbO by moles", "nominal_atomic_percent": {"O": 62.5, "Pb": 12.49, "Si": 25.01}, "how_its_cells_were_made": "The learned potential PET-MAD-S 1.6 cooled 6 melts of about 100 atoms (starting temperature 3900 to 4400 K) at 85 to 97 K/ps, with its pressure corrected to DFT's, to 45% of their starting temperature, and then to 300 K in a few ps. VASP, in r²SCAN+rVV10 without spin, then relaxed each glass's atoms and volume at 0 K. Springs kept the hot anions from pairing. So fast a quench leaves more disorder than a real glass has, and the composition may really crystallise or unmix.", "cell": "Number 6 of 6. One cell's values scatter about the glass's.", "atoms_in_the_cell": {"O": 63, "Pb": 13, "Si": 25}, "structure": {"method": "A learned potential's quench, last relaxed in r²SCAN+rVV10 by our DFT code.", "cubic_cell_side_angstrom": 11.636, "positions_angstrom": {"O": [[1.56, 11.61, 7.24], [1.54, 1.68, 5.28], [6.2, 7.4, 6.07], [9.21, 0.88, 8.47], [1.98, 8.9, 7.29], [8.68, 4.92, 1.14], [7.44, 4.31, 8.71], [9.03, 2.68, 2.56], [7.77, 11.09, 10.26], [0.12, 1.58, 0.76], [5.23, 4.87, 5.96], [3.73, 6.97, 6.63], [8.71, 2.93, 6.73], [9.99, 5.18, 8.13], [7.91, 6.77, 8.06], [11.19, 5.53, 5.04], [9.87, 11.6, 1.79], [7.45, 10.69, 2.4], [11.15, 1.68, 6.93], [2.7, 2.02, 2.91], [9.31, 9.01, 1.76], [5.93, 2.31, 7.69], [1.75, 6.19, 11.44], [8.76, 5.79, 10.39], [3.43, 9.11, 5.13], [3.28, 11.55, 4.38], [11.29, 4.66, 2.53], [11.02, 4.72, 11.33], [8.91, 5.09, 3.76], [2.58, 10.45, 9.34], [11.45, 11.26, 5.31], [4.07, 2.36, 5.2], [5.27, 3.54, 9.91], [4.5, 10.96, 6.71], [9.69, 9.71, 6.58], [4.53, 6.62, 4.08], [0.84, 5.72, 7.2], [7.34, 2.0, 9.98], [4.74, 2.19, 0.55], [6.71, 3.87, 2.58], [3.48, 6.1, 1.77], [10.22, 7.03, 0.52], [11.29, 10.84, 11.25], [9.53, 1.18, 11.11], [9.39, 10.23, 4.05], [0.36, 8.67, 1.63], [6.55, 9.65, 8.42], [5.61, 10.31, 4.32], [7.07, 8.49, 10.64], [4.42, 6.88, 11.12], [5.23, 0.2, 2.2], [9.18, 9.23, 9.12], [2.19, 4.69, 5.15], [3.48, 4.32, 11.56], [0.12, 6.54, 9.59], [10.43, 7.14, 3.17], [3.09, 1.96, 10.23], [1.55, 7.29, 5.2], [10.67, 7.65, 7.53], [9.04, 0.51, 5.86], [11.63, 9.94, 8.49], [1.31, 4.15, 9.69], [5.27, 9.12, 1.95]], "Pb": [[6.72, 2.76, 5.64], [0.91, 9.07, 11.13], [4.77, 11.41, 8.78], [4.21, 4.4, 3.21], [5.73, 7.51, 8.61], [0.89, 2.02, 9.96], [3.41, 3.73, 6.86], [6.3, 7.36, 0.74], [6.86, 1.73, 1.33], [3.22, 0.63, 1.25], [11.29, 2.45, 2.87], [8.36, 7.21, 5.87], [3.2, 8.07, 2.79]], "Si": [[11.24, 6.23, 8.09], [4.98, 6.45, 5.62], [2.65, 8.08, 6.1], [8.31, 4.12, 2.54], [6.51, 3.03, 9.01], [0.61, 0.74, 6.19], [9.5, 1.61, 7.02], [9.89, 10.85, 5.43], [8.5, 0.86, 9.91], [2.95, 1.51, 4.42], [0.69, 5.33, 10.55], [10.57, 7.97, 1.79], [3.33, 5.91, 0.18], [9.69, 5.57, 0.07], [9.03, 10.41, 2.47], [1.07, 5.74, 5.58], [7.66, 9.59, 9.62], [1.59, 10.24, 8.12], [10.66, 0.42, 0.41], [10.5, 5.56, 3.56], [5.85, 10.44, 2.7], [10.31, 9.16, 7.98], [4.12, 3.0, 10.92], [4.26, 10.54, 5.21], [8.53, 5.48, 8.82]]}}, "density": {"method": "The volume that VASP's r²SCAN+rVV10 gave after the learned potential's quench.", "known_error": "It was 4% from the measured density (root mean square) in 45 oxide glasses and dense films.", "g_per_cm3": 4.64}, "thermal_conductivity": {"method": "Calculated by the harmonic theory of Allen and Feldman, in r²SCAN+rVV10 without spin, by our plane-wave PAW DFT code. That relaxed the cell's atoms again at its volume, to 0.003 eV/Å, and found its force constants by perturbation theory, at 500 eV and Γ. They were interpolated to 4×4×4 wavevectors, with the long-ranged forces of the Born charges. A mode's diffusivity sums its couplings to the others by the heat flux, and we gave that sum's delta function a Gaussian's standard deviation of 1.3 meV, which is four spacings of the lower half of the modes. The modes have Bose–Einstein statistics, and the structure is frozen at every temperature. Anharmonicity, the long free paths of sound waves, any electrons' heat and a film's interfaces are left out.", "known_error": "It usually reads low, and it failed its check on films. For about 55 bulk oxide glasses at room temperature, it gave a median 0.8 of the measured value, and 0.65 to 1.1 for eight in ten. About a quarter of those were measured as diffusivities, which we multiplied by our own heat capacities. For 19 oxide and nitride films the median was 0.8 too, but that range was 0.5 to 1.6, and it predicted the changes between one laboratory's films no better than assuming none. In–Zn and In–Ga–Zn oxides read 0.45 to 0.75, and no oxide of Hf or Zr could be checked. Other temperatures are nearly unchecked, and the cold values can be much lower still, as Si₃N₄'s was at 100 K.", "cautions": ["Some of these results are doubtful; see the notes after them."], "at_300_k_w_per_m_k": 0.508, "along_x_y_and_z_at_300_k_w_per_m_k": [0.535, 0.465, 0.523], "by_temperature_w_per_m_k": {"100 K": 0.272, "150 K": 0.36, "200 K": 0.424, "250 K": 0.471, "300 K": 0.508, "400 K": 0.559, "500 K": 0.592, "600 K": 0.613}, "notes_on_the_results": {"cautions": ["In this cell, some interpolated modes away from Γ are imaginary, and are left out."]}}, "dielectric_response": {"method": "Perturbation theory in r²SCAN+rVV10 by our DFT code, on a shifted 2×2×2 mesh, with the ions' part from the harmonic modes at Γ. One soft mode can dominate that part in a cell.", "known_error": "These weren't themselves checked against measurements. In 356 oxide cells both constants were a median 2% above those of a method in VASP, whose static constant erred by about 25% against measured oxides. That one was 1.6 to 1.8 times too high for five of nine films with much La or Zr, and only 0.4 to 0.6 of the four highest measured constants, those of Nb₂O₅, SrTa₂O₆, LaLuO₃ and a bismuth borate.", "electronic_dielectric_constant": 2.98, "static_dielectric_constant": 9.7, "mean_born_charges_e": {"O": -1.89, "Pb": 2.71, "Si": 3.35}}, "run_times": ["r²SCAN+rVV10 relaxation, perturbation theory with a field and Allen–Feldman sums in our DFT code (101 atoms): 684 s on 16 vCPUs (AMD EPYC)."]}